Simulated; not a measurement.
{"formula": "SrMg2Zn2", "space_group": "C2/m", "property": "optical response and colour of a metal", "method": {"name": "r²SCAN", "program": "dft", "known_error": "In our tests on 21 metals, its reflectance near 633 nm missed the measured one by 4 percentage points in the median, but by 19 to 28 in copper, TiN and AuAl₂, and in an earlier test by 38 in VN."}, "notes": ["The spectrum is that of independent particles, without local fields or spin–orbit coupling. The free electrons' damping isn't calculated, but taken as 0.1 eV. The transitions between bands are smeared by 0.1 eV, and their lifetimes, which would smooth peaks and dips, are left out.", "A reflectance is a flat surface's at normal incidence, and the colour is that of its mirror reflection in daylight. They and ε are means over polarisations. The film is free-standing and has that mean ε, and the sunlight is AM1.5G. The sphere is far smaller than the wavelength, and a value for a range is a mean over photon energy. The dip is the lowest clear local minimum from 390 to 750 nm, and its place is only rough.", "The lowest plasmon is taken as the first energy at which ε₁ rises through zero with an ε₂ under 2, or under 5 if that zero is sharp. The strongest peak of energy loss can lie far higher. Over 8 eV ε₁ often grazes zero, so the plasmon can be many eV wide, and another zero could have counted. Its energy hasn't been tested against measurement."], "caution": "The crystal's structure or ground state is in some doubt; see the notes after the results.", "values": {"unscreened_plasma_energy_of_free_electrons_eV": 5.27, "least_unscreened_plasma_energy_over_polarisations_eV": 4.35, "polarisation_of_plasmon_and_onset": "in the direction in which the crystal conducts best", "lowest_plasmon_eV": 10.2, "interband_onset_eV": null, "reflectance_percent": {"450 nm": 64, "550 nm": 59, "633 nm": 62, "650 nm": 62}, "permittivity_at_633_nm": {"ε1": -7.9, "ε2": 13}, "dip_in_reflectance": {"wavelength_nm": 530, "reflectance_percent": 59}, "interband_ε2": {"0.5 eV": 59, "0.75 eV": 38, "1 eV": 27, "1.25 eV": 17, "1.5 eV": 14, "2 eV": 12, "3 eV": 6.9, "5 eV": 2.8}, "plasmonic_quality_−ε1/ε2_at_633_nm": 0.61, "colour_CIELAB": {"L*": 82, "a*": 3, "b*": -3, "C*": 5}, "sunlight_absorbed_by_an_opaque_piece_percent": 30, "daylight_through_a_10_nm_film_percent": 32, "width_of_hyperbolic_range_eV": 0.0, "absorption_of_a_small_sphere_in_water_um2_per_um3": {"400 to 700 nm": 21, "700 to 1350 nm": 5.7}, "mean_interband_ε2_from_800_to_2500_nm": 29}, "structure": {"cell": {"a": 11.294, "b": 4.353, "c": 5.298, "beta": 105.69}, "sites": [["Sr", "2a", 0, 0, 0], ["Mg", "4i", 0.3424, 0, 0.4278], ["Zn", "4i", 0.269, 0, 0.886]], "relaxed_in": "r²SCAN", "starting_structure": "a calculated one from the Alexandria database"}, "ground_state": {"method": "r²SCAN", "program": "dft", "energy_above_hull_meV_per_atom": 28, "magnetic_order": "none"}, "notes_on_the_results": {"notes": ["The free electrons' plasma energy is 5.27 eV (5.9 along b, 5.4 perpendicular to the ab plane and 4.4 along a). The plasmon is given for light polarised in the direction in which the crystal conducts best. With the transitions between bands, the lowest plasmon lies at 10.20 eV, where that polarisation's ε₁ rises through zero and ε₂, with the free electrons' part, is 0.34.", "For light polarised in the direction in which the crystal conducts best, the ε₂ of the transitions between bands is already over 1 at 0.3 eV, the lowest energy that is looked at, so no onset is given. A clear window, in which it stays under 1 just above the plasmon, is looked for only where the plasmon lies under 5 eV.", "At 633 nm, by axis, ε is −11 + 12i along b, −8.8 + 15i at 14° from c and −4.1 + 12i at 30° from a. Depending on the polarisation, the reflectance runs from 54 to 68%, a contrast of 14 points.", "The absorption of a small sphere of it in water has no strong, clear peak between 0.5 and 5 eV, but rises to 193 μm² per μm³ by 5 eV. The sphere's plasmon needs ε₁ near −3.5 and a small ε₂.", "The remaining notes are on the crystal's structure and ground state.", "The crystal lies 28 meV per atom above another structure of this formula, one from OQMD in space group I4/mmm."]}, "run_times": {"this_property": ["r²SCAN single point with independent-particle optics (5 atoms, 480 k-points, 69 bands, k·p interpolation between the k-points): 62 s on 4 vCPUs (Intel Xeon)."]}}